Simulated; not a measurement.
{"formula": "KNaZnCl4", "space_group": "P2_1/m", "property": "band gap", "method": {"name": "HSE06, without phonons or spin–orbit coupling, but for the values that name the coupling", "program": "dft"}, "values": {"band_gap_eV": 5.96, "gap_type": "direct", "valence_top_at": "Γ", "conduction_bottom_at": "Γ", "least_direct_gap_eV": 5.96, "band_gap_with_spin_orbit_eV": 5.95}, "structure": {"cell": {"a": 6.621, "b": 6.853, "c": 8.236, "beta": 107.39}, "sites": [["K", "2e", 0.2443, 0.25, 0.0564], ["Na", "2e", 0.2204, 0.25, 0.5549], ["Zn", "2e", 0.7672, 0.25, 0.6769], ["Cl", "2e", 0.5504, 0.25, 0.411], ["Cl", "2e", 0.5786, 0.25, 0.8636], ["Cl", "4f", 0, 0.4974, 0.2722]], "relaxed_in": "r²SCAN+rVV10", "starting_structure": "a calculated one from the Alexandria database"}, "ground_state": {"method": "r²SCAN+rVV10", "program": "dft", "energy_above_hull_meV_per_atom": 16, "band_gap_eV": 5.13, "magnetic_order": "none"}, "notes_on_the_results": {"notes": ["The gap with spin–orbit coupling is HSE06's, less the 0.01 eV that the coupling takes from the gap in r²SCAN on this structure."], "on_the_method": {"known_error": "In our tests on ten ionic halides to which it gave 4 to 6 eV, HSE06 was 1.1 to 2.6 eV narrower than the measured band gap."}}, "run_times": {"this_property": ["HSE06 single point with band energies (14 atoms, 20 k-points, bands at 7 k-points): 27 s on 16 vCPUs (Intel Xeon).", "r²SCAN single point (14 atoms, 24 k-points): 5 s on 4 vCPUs (AMD EPYC).", "r²SCAN single point (14 atoms, 120 k-points): 8 s on 16 vCPUs (Intel Xeon).", "r²SCAN single point with band energies (14 atoms, 24 k-points, bands at 84 k-points): 6 s on 16 vCPUs (AMD EPYC).", "r²SCAN single point with band energies (14 atoms, 24 k-points, bands at 16 k-points): 14 s on 4 vCPUs (Intel Xeon).", "r²SCAN+SOC single point with band energies (14 atoms, 24 k-points, with a search for the band edges over many further k-points): 21 s on 16 vCPUs (Intel Xeon).", "Together these used 18 vCPU-minutes.", "Of these, the runs added for a study of the band edges with spin–orbit coupling (methods run: r²SCAN, r²SCAN+SOC) used 11 vCPU-minutes.", "A calculation may also rest on runs that weren't added for it."]}}